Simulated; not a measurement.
{"formula": "Gd2W2O9", "space_group": "P-1", "property": "phonon spectrum", "method": {"name": "harmonic phonons by finite displacements in r²SCAN", "program": "The DFT code for the forces and phonopy 4.13 for the interpolation, with our own scripts for the force constants and sums", "known_error": "In our tests of r²SCAN on magnetic insulators, mostly with a U, the highest optical frequency at Γ, without any longitudinal shift, was typically 1% from the measured one and at worst 35% (17 crystals), and the entropy, which lacks the spins' part, up to 22% too low (4)."}, "notes": ["The force constants are from frozen waves at 8 distinct wavevectors, on a superlattice that is at least 13 Å across.", "The LO–TO splitting is from Born charges and ε∞ found by perturbation theory with PBEsol+U, on the crystal as relaxed in PBEsol+U, with a U of 6.2 eV on W, so the longitudinal modes and the highest frequency are less sure than the rest.", "The optical frequencies at Γ are without the shift of the longitudinal modes.", "The sums over the modes are given whether or not the crystal survives to each temperature, and leave out anharmonicity, thermal expansion and the spins' part.", "An instability between the calculated wavevectors could be missed, as could a weak one to a uniform strain.", "The Debye temperature is that of a Debye spectrum with the same mean frequency, and can lie far from the usual one, which rests on the sound waves.", "The dispersion's lines are in the reciprocal axes of the conventional cell, and run from Γ up to the wave that doubles the primitive cell. A point with * is interpolated, which is least sure for the lowest branches, and can make a real mode imaginary. At ζ = 0 the longitudinal modes have their shift for that direction.", "Wavevectors q are in the reciprocal axes of the conventional cell.", "The values leave out spin–orbit coupling.", "The remaining notes are on the crystal's structure and ground state.", "In a wide-gap oxide of Ti, V, Nb, Ta, Mo or W, the gap in r²SCAN is typically 0 to 15% below the measured edge of absorption, by our tests.", "r²SCAN can choose the wrong magnetic order, or give one to a crystal that really has none."], "caution": "The crystal's structure or ground state is in some doubt; see the notes after the results.", "structure": {"cell": {"a": 6.753, "b": 7.064, "c": 7.338, "alpha": 71, "beta": 84.47, "gamma": 82.85}, "sites": [["Gd", "2i", 0.1161, 0.283, 0.3842], ["Gd", "2i", 0.3503, 0.7382, 0.8437], ["W", "2i", 0.2262, 0.2657, 0.945], ["W", "2i", 0.3421, 0.7939, 0.3635], ["O", "2i", 0.0017, 0.7591, 0.9049], ["O", "2i", 0.1399, 0.6444, 0.3722], ["O", "2i", 0.1706, 0.4888, 0.7476], ["O", "2i", 0.184, 0.9085, 0.5404], ["O", "2i", 0.2339, 0.0611, 0.8499], ["O", "2i", 0.3157, 0.4285, 0.0892], ["O", "2i", 0.3519, 0.0662, 0.2165], ["O", "2i", 0.4633, 0.3007, 0.4689], ["O", "2i", 0.4694, 0.738, 0.1432]], "relaxed_in": "r²SCAN", "starting_structure": "a calculated one from the Materials Project"}, "values": {"has_imaginary_modes": false, "highest_frequency_cm-1": 943, "optical_frequencies_at_gamma_cm-1": [70, 77, 82, 85, 97, 99, 102, 109, 110, 118, 125, 130, 135, 135, 144, 155, 158, 158, 159, 168, 179, 188, 196, 198, 201, 215, 218, 222, 233, 242, 255, 267, 283, 284, 286, 295, 310, 319, 339, 341, 356, 361, 364, 374, 376, 387, 391, 405, 414, 421, 425, 437, 446, 481, 489, 493, 500, 566, 586, 586, 626, 653, 673, 723, 728, 764, 765, 782, 814, 824, 854, 880, 882, 919, 929], "highest_longitudinal_frequency_at_gamma_cm-1": 935, "frequencies_at_zone_boundary_cm-1": {"q = (0, 1/2, 1/2)": [46, 66, 69, 75, 87, 90, 93, 95, 100, 105, 116, 119, 123, 128, 130, 138, 138, 142, 146, 158, 162, 163, 179, 181, 187, 191, 195, 205, 208, 224, 226, 231, 257, 270, 272, 275, 288, 303, 306, 316, 319, 328, 340, 358, 364, 370, 377, 381, 386, 394, 415, 422, 430, 440, 450, 458, 463, 476, 493, 510, 558, 596, 629, 634, 653, 680, 721, 734, 765, 770, 789, 791, 866, 879, 885, 892, 927, 929], "q = (0, 0, 1/2)": [47, 54, 55, 66, 81, 87, 87, 90, 101, 105, 114, 118, 124, 130, 133, 134, 138, 144, 146, 149, 156, 161, 173, 178, 190, 191, 207, 210, 217, 218, 229, 240, 247, 262, 263, 271, 278, 286, 310, 312, 320, 326, 350, 361, 375, 375, 380, 383, 386, 408, 411, 423, 426, 431, 454, 454, 467, 489, 500, 504, 580, 581, 620, 625, 654, 680, 727, 744, 763, 778, 804, 818, 821, 880, 882, 884, 925, 929], "q = (0, 1/2, 0)": [55, 57, 59, 66, 77, 79, 91, 100, 101, 104, 112, 114, 122, 127, 131, 134, 136, 140, 146, 157, 162, 164, 177, 178, 188, 188, 204, 205, 209, 222, 231, 245, 248, 258, 264, 275, 283, 298, 301, 302, 327, 337, 351, 353, 363, 368, 375, 386, 394, 395, 412, 424, 430, 436, 446, 467, 470, 481, 490, 497, 578, 580, 620, 621, 643, 675, 720, 748, 767, 773, 790, 806, 872, 872, 888, 889, 926, 929], "q = (1/2, 0, 0)": [55, 60, 60, 65, 78, 84, 90, 98, 106, 107, 112, 113, 118, 119, 129, 130, 135, 138, 145, 149, 163, 166, 171, 182, 184, 188, 200, 209, 214, 215, 230, 250, 256, 262, 269, 282, 292, 294, 301, 313, 322, 336, 337, 361, 364, 368, 376, 384, 391, 395, 410, 414, 424, 436, 441, 442, 476, 482, 508, 517, 572, 586, 604, 636, 644, 693, 720, 724, 765, 781, 801, 815, 838, 861, 884, 884, 931, 934], "q = (1/2, 1/2, 1/2)": [56, 69, 72, 80, 86, 87, 95, 102, 104, 109, 111, 117, 123, 123, 128, 135, 140, 144, 147, 153, 157, 166, 177, 182, 184, 188, 195, 216, 219, 224, 225, 231, 254, 256, 264, 281, 285, 305, 305, 313, 325, 329, 339, 342, 358, 369, 379, 385, 391, 396, 417, 426, 428, 434, 435, 454, 460, 477, 493, 506, 573, 577, 626, 628, 644, 686, 716, 725, 779, 780, 788, 802, 859, 867, 880, 882, 928, 943], "q = (1/2, 0, 1/2)": [56, 64, 70, 73, 77, 86, 90, 97, 105, 106, 112, 118, 124, 126, 131, 132, 135, 140, 147, 149, 156, 162, 162, 180, 184, 184, 199, 203, 218, 222, 245, 245, 251, 272, 273, 277, 283, 287, 300, 304, 317, 328, 347, 353, 353, 377, 381, 395, 396, 402, 410, 410, 419, 426, 440, 443, 476, 495, 498, 519, 584, 586, 592, 625, 649, 689, 718, 743, 764, 781, 782, 816, 830, 875, 880, 889, 930, 934], "q = (1/2, 1/2, 0)": [65, 72, 73, 76, 83, 85, 98, 99, 105, 106, 109, 117, 118, 124, 126, 136, 136, 144, 145, 152, 157, 167, 167, 178, 182, 196, 208, 214, 218, 221, 232, 233, 250, 268, 270, 271, 281, 282, 295, 321, 323, 335, 345, 352, 356, 368, 374, 383, 395, 407, 416, 422, 431, 435, 446, 452, 480, 481, 483, 502, 567, 600, 625, 633, 634, 675, 713, 738, 773, 775, 785, 824, 851, 863, 885, 886, 927, 942]}, "dispersion_cm-1": {"(ζ, 0, 0)": {"ζ = 0": [0, 0, 0, 70, 77, 83, 85, 97, 99, 102, 109, 110, 118, 125, 131, 135, 144, 155, 157, 158, 159, 168, 170, 179, 188, 196, 201, 202, 215, 219, 222, 233, 243, 258, 268, 283, 285, 295, 307, 319, 329, 339, 351, 356, 364, 366, 375, 379, 391, 398, 405, 421, 423, 437, 437, 447, 481, 489, 500, 503, 566, 586, 612, 626, 653, 698, 724, 728, 765, 782, 792, 815, 824, 873, 882, 891, 929, 930], "ζ = 1/4*": [32, 33, 63, 76, 79, 80, 85, 92, 97, 100, 109, 112, 118, 124, 129, 134, 141, 148, 150, 156, 160, 167, 174, 175, 189, 193, 201, 206, 210, 222, 230, 234, 253, 257, 269, 284, 288, 296, 305, 317, 325, 335, 345, 358, 364, 372, 375, 380, 390, 397, 407, 419, 421, 435, 441, 446, 478, 485, 503, 512, 569, 588, 607, 630, 650, 696, 721, 726, 765, 782, 798, 815, 829, 870, 881, 888, 930, 932], "ζ = 1/2": [55, 60, 60, 65, 78, 84, 90, 98, 106, 107, 112, 113, 118, 119, 129, 130, 135, 138, 145, 149, 163, 166, 171, 182, 184, 188, 200, 209, 214, 215, 230, 250, 256, 262, 269, 282, 292, 294, 301, 313, 322, 336, 337, 361, 364, 368, 376, 384, 391, 395, 410, 414, 424, 436, 441, 442, 476, 482, 508, 517, 572, 586, 604, 636, 644, 693, 720, 724, 765, 781, 801, 815, 838, 861, 884, 884, 931, 934]}, "(0, ζ, 0)": {"ζ = 0": [0, 0, 0, 70, 77, 85, 86, 97, 99, 103, 109, 110, 118, 125, 133, 135, 139, 145, 155, 158, 159, 162, 179, 184, 188, 196, 198, 208, 215, 222, 224, 233, 242, 255, 268, 283, 285, 295, 296, 319, 321, 339, 355, 356, 361, 364, 375, 377, 391, 396, 405, 416, 421, 437, 447, 468, 481, 490, 498, 500, 581, 586, 589, 626, 653, 676, 728, 744, 765, 773, 782, 824, 854, 872, 882, 895, 922, 929], "ζ = 1/4*": [31, 32, 57, 68, 78, 84, 86, 93, 100, 104, 108, 111, 119, 125, 130, 136, 140, 148, 153, 155, 159, 165, 174, 182, 189, 192, 200, 208, 214, 220, 225, 240, 244, 257, 268, 278, 284, 290, 303, 315, 327, 332, 352, 358, 362, 370, 372, 384, 388, 398, 407, 417, 427, 439, 445, 466, 480, 484, 492, 499, 580, 582, 601, 628, 647, 676, 723, 747, 766, 773, 786, 814, 863, 873, 884, 894, 924, 929], "ζ = 1/2": [55, 57, 59, 66, 77, 79, 91, 100, 101, 104, 112, 114, 122, 127, 131, 134, 136, 140, 146, 157, 162, 164, 177, 178, 188, 188, 204, 205, 209, 222, 231, 245, 248, 258, 264, 275, 283, 298, 301, 302, 327, 337, 351, 353, 363, 368, 375, 386, 394, 395, 412, 424, 430, 436, 446, 467, 470, 481, 490, 497, 578, 580, 620, 621, 643, 675, 720, 748, 767, 773, 790, 806, 872, 872, 888, 889, 926, 929]}, "(0, 0, ζ)": {"ζ = 0": [0, 0, 0, 70, 77, 83, 85, 97, 99, 104, 109, 111, 118, 125, 135, 135, 136, 155, 155, 158, 158, 166, 174, 179, 188, 196, 201, 210, 215, 220, 222, 233, 245, 267, 269, 283, 286, 290, 295, 316, 319, 339, 356, 356, 364, 374, 375, 387, 391, 391, 414, 421, 422, 437, 447, 448, 481, 493, 500, 501, 578, 586, 613, 626, 653, 682, 728, 731, 765, 782, 799, 815, 824, 879, 881, 882, 925, 929], "ζ = 1/4*": [26, 29, 55, 69, 79, 81, 87, 93, 100, 105, 109, 111, 121, 131, 132, 134, 137, 147, 150, 155, 158, 167, 170, 177, 188, 200, 202, 208, 217, 218, 226, 238, 246, 264, 266, 278, 283, 288, 301, 312, 323, 332, 349, 365, 368, 373, 377, 382, 390, 407, 411, 417, 424, 437, 448, 450, 476, 491, 500, 502, 579, 584, 617, 625, 654, 681, 727, 737, 764, 780, 802, 816, 823, 880, 881, 884, 925, 929], "ζ = 1/2": [47, 54, 55, 66, 81, 87, 87, 90, 101, 105, 114, 118, 124, 130, 133, 134, 138, 144, 146, 149, 156, 161, 173, 178, 190, 191, 207, 210, 217, 218, 229, 240, 247, 262, 263, 271, 278, 286, 310, 312, 320, 326, 350, 361, 375, 375, 380, 383, 386, 408, 411, 423, 426, 431, 454, 454, 467, 489, 500, 504, 580, 581, 620, 625, 654, 680, 727, 744, 763, 778, 804, 818, 821, 880, 882, 884, 925, 929]}}, "density_of_states": {"bin_width_cm-1": 50, "percent_of_modes": [1, 10, 13, 10, 7, 8, 6, 8, 8, 4, 2, 3, 4, 1, 3, 4, 2, 4, 3]}, "mean_frequency_cm-1": 367, "mean_frequency_by_element_cm-1": {"Gd": 122, "W": 204, "O": 457}, "debye_temperature_of_the_mean_frequency_K": 704, "widest_gap_cm-1": 38, "branch_groups": [{"branches": 60, "range_cm-1": [0, 520], "kinetic_energy_percent": {"O": 62, "Gd": 20, "W": 18}}, {"branches": 5, "range_cm-1": [558, 654], "kinetic_energy_percent": {"O": 96}}, {"branches": 11, "range_cm-1": [673, 909], "kinetic_energy_percent": {"O": 93}}, {"branches": 2, "range_cm-1": [919, 943], "kinetic_energy_percent": {"O": 98}}], "zero_point_energy_meV_per_atom": 68.2, "vibrational_free_energy_meV_per_atom": {"50 K": 68, "100 K": 66, "200 K": 55, "298 K": 37, "600 K": -54, "1000 K": -229}, "vibrational_entropy_J_per_K_mol_atoms": {"50 K": 1.8, "100 K": 6.0, "200 K": 14.3, "298 K": 21.1, "600 K": 35.8, "1000 K": 47.9}, "isochoric_heat_capacity_J_per_K_mol_atoms": {"50 K": 3.7, "100 K": 8.8, "200 K": 15.2, "298 K": 18.8, "600 K": 22.9, "1000 K": 24.1}, "isochoric_specific_heat_at_298_K_J_per_g_K": 0.296, "mean_on_site_force_constant_N_per_m": {"Gd": 173, "W": 817, "O": 249}, "rms_displacement_along_one_axis_at_298_K_Å": {"Gd": 0.074, "W": 0.061, "O": 0.088}, "rms_displacement_along_one_axis_at_0_K_Å": {"Gd": 0.032, "W": 0.027, "O": 0.057}, "rms_displacement_by_axis_at_298_K_Å": {"Gd": {"a": 0.069, "b": 0.077, "c": 0.075}, "W": {"a": 0.06, "b": 0.059, "c": 0.062}, "O": {"a": 0.086, "b": 0.085, "c": 0.089}}}, "measured": ["Measured on Gd2W2O9 (P21/c): standard entropy 361 J/(mol K), or 27.8 J/(K·mol of atoms) (298 K).", "Measured on Gd2W2O9 (P21/c): standard entropy 361 J/(mol K) (298 K)."], "ground_state": {"method": "r²SCAN", "program": "dft", "energy_above_hull_meV_per_atom": 22, "magnetic_order": "antiferromagnetic", "kind_of_order_is_decided_in_this_method": false}, "notes_on_the_results": {"notes": ["The zone's boundary is listed only where a wave doubles the cell. The softest mode there has 46% of its kinetic energy on Gd, 38% on W and 16% on O.", "The forces are those of its calculated antiferromagnetic order at 0 K.", "The remaining notes are on the crystal's structure and ground state.", "Another structure of this formula, one from the Materials Project in space group P2_1/c, lies 22 meV per atom below the crystal.", "The magnetic order is undecided, since the lowest states are too close to rank with confidence."]}, "run_times": {"this_property": ["r²SCAN single point, 352 runs (spin-polarised): from 26 s (26 atoms, 4×4×4 k-mesh) to 2.2 min (52 atoms, 32 k-points) on 16 vCPUs, summing to 7.6 h.", "PBEsol+U single point, 2 runs (26 atoms, spin-polarised): 18 s (36 k-points) and 57 s (120 k-points) on 16 vCPUs (AMD EPYC).", "PBEsol+U relaxation (26 atoms, 36 k-points, spin-polarised, 7 steps): 37 s on 16 vCPUs (AMD EPYC).", "PBEsol+U single point with band energies, 2 runs (26 atoms, 120 k-points, spin-polarised): 56 s (bands at 38 k-points) and 1.7 min (bands at 140 k-points) on 16 vCPUs (AMD EPYC).", "PBEsol+U DFPT permittivity and Born charges with their ground state (26 atoms, 48 k-points, further k-points of its own for the field's response, spin-polarised): 2.4 min on 16 vCPUs (AMD EPYC).", "phonopy, phonon spectrum and thermal properties from given force constants (26 atoms): 15 s on 4 vCPUs (AMD EPYC).", "phonopy, phonon density of states from given force constants (26 atoms): 6 s on 4 vCPUs (AMD EPYC).", "phonopy, phonon dispersion from given force constants (26 atoms): 3 s on 4 vCPUs (AMD EPYC).", "Together these used 123 vCPU-hours."]}}